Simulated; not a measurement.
{"formula": "TiGe", "space_group": "Pnma", "property": "orbital make-up of the electronic states", "method": {"name": "r²SCAN, with Löwdin's projections of the states", "program": "our DFT code", "known_error": "In our tests on 61 crystals, our DFT code and VASP agreed within 0.05 eV on a centre and 1 point on a share nine times in ten, but another choice of orbitals often changes a share by 10 to 60% of itself, and typically moves a centre by 0.1 eV, or by 0.3 for an early metal's d and 0.7 for a metal's p."}, "notes": ["Our DFT code projects the states on free atoms' orbitals, made orthogonal by Löwdin's method, and our own script averages over energy, so counts and shares are approximate.", "A shell's centre is the mean energy of the middle 80% of its filled states, over all its element's atoms, and its marks are the means around their 10% and 90% points. Its count includes its share of the bonds, so a formally empty shell has one too.", "Energies are from the Fermi level, and states are counted down to −17 eV. A shell may have gaps between its marks, so its centre is a mean and needn't be a level. Weight in a distant band can pull a mark far out, and the centre too.", "Densities of states are of both spins, and are converged to about 5%, except beside narrow peaks and in dips. Those at the Fermi level are averaged over about 0.1 eV, so beside a steep edge they take in its tail.", "The rest of the states lies in shells that aren't named, such as most elements' outer s, or in no orbital, as between the atoms. Most metals' empty p shells aren't projected on, so their neighbours' counts and shares take in part of that weight."], "structure": {"cell": {"a": 6.689, "b": 3.732, "c": 5.108}, "sites": [["Ti", "4c", 0.1772, 0.25, 0.1341], ["Ge", "4c", 0.0503, 0.25, 0.6594]], "relaxed_in": "r²SCAN", "starting_structure": "a calculated one, made by putting other elements into a structure from the Materials Project or the Crystallography Open Database and relaxing it with the learned potential PET-OMat"}, "values": {"filled_shells": {"Ti 3d": {"electrons_per_atom": 3.0, "centre_eV": -1.97, "lower_mark_eV": -5.6, "upper_mark_eV": -0.4}, "Ge 4s": {"electrons_per_atom": 1.3, "centre_eV": -9.58, "lower_mark_eV": -12.0, "upper_mark_eV": -5.6}, "Ge 4p": {"electrons_per_atom": 3.0, "centre_eV": -3.84, "lower_mark_eV": -7.8, "upper_mark_eV": -1.6}}, "states_at_the_fermi_level_per_eV_per_atom": 0.22, "mean_states_per_eV_per_atom_in_ranges_from_the_fermi_level": {"−1.5 to 0 eV": 0.54, "−0.3 to 0 eV": 0.35, "0 to 0.3 eV": 0.33, "0 to 1.5 eV": 0.88}, "shares_at_the_fermi_level_percent": {"Ti 3d": 88, "Ge 4p": 8, "Ge 4s": 1, "the rest": 4}, "states_at_the_fermi_level_per_eV_per_atom_of_its_element": {"Ti 3d": 0.38, "Ge 4s": 0.003, "Ge 4p": 0.034}}, "ground_state": {"method": "r²SCAN", "program": "our DFT code", "energy_above_hull_meV_per_atom": 35, "magnetic_order": "none"}, "notes_on_the_results": {"notes": ["Within 1.5 eV of the Fermi level the density of states, per eV and atom and averaged over about 0.1 eV, is highest (1.52) at the upper end of that range. Within 1.5 eV of the Fermi level it is lowest (0.19) at −0.05 eV."]}, "run_times": {"this_property": ["Our DFT code, r²SCAN single point with density of states (8 atoms, 420 k-points, 2,340-point k-mesh for the density of states): 17 s on 16 vCPUs (AMD EPYC)."]}}